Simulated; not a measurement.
{"formula": "La6Ti3S14", "space_group": "P3", "property": "surface energy and band edges", "of": {"face": "(0 0 0 1)", "terminations": ["3 La, with 3 S at 0.19 Å beneath it as cut", "Ti, with S at 0.75 Å beneath it as cut"]}, "method": {"name": "r²SCAN on a slab", "program": "dft"}, "notes": ["The cut breaks 12.9 La–S (3.04 to 3.31 Å) and 1.1 Ti–S (2.24 Å) bonds per nm², for the two new faces together.", "The slab's two sides differ, so its energy and stress are their means, and any pair of numbers is in the order of the terminations.", "The slab is bare and stoichiometric. A learned potential (PET-OMat) chose its cut.", "The remaining notes are on the crystal's structure and ground state.", "r²SCAN can choose the wrong magnetic order, or give one to a crystal that really has none."], "caution": "Some of these results are doubtful; see the notes after them.", "values": {"mean_surface_energy_J_per_m2": null, "ionisation_energy_eV": null, "electron_affinity_eV": null}, "structure": {"cell": {"a": 10.378, "c": 5.892}, "sites": [["La", "3d", 0.0237, 0.4605, 0], ["La", "3d", 0.3084, 0.2064, 0.4978], ["Ti", "1a", 0, 0, 0.0764], ["Ti", "1b", "1/3", "2/3", 0.583], ["Ti", "1c", "2/3", "1/3", 0.7327], ["S", "1a", 0, 0, 0.6966], ["S", "1b", "1/3", "2/3", 0.203], ["S", "3d", 0.0807, 0.2294, 0.2226], ["S", "3d", 0.1864, 0.7492, 0.7282], ["S", "3d", 0.4266, 0.2473, 0.9674], ["S", "3d", 0.51, 0.0937, 0.5001]], "relaxed_in": "r²SCAN", "starting_structure": "a calculated one from the Alexandria database", "slab": {"atoms": 92, "thickness_A": 23.6, "surface_cell": {"a": 10.38, "b": 10.38, "gamma": 120.0}}}, "ground_state": {"method": "r²SCAN", "program": "dft", "energy_above_hull_meV_per_atom": 16, "magnetic_order": "antiferromagnetic"}, "notes_on_the_results": {"notes": ["Those differ slightly, which adds to the error of any difference between the runs, and can by itself fail a check.", "As cut, the slab has an electric field inside, from a polar cut or from charge that passes between its sides, and it wasn't relaxed. Another termination of this face needn't have one. Such a field tilts a slab's levels, and makes its energy depend on its thickness. So its figures are unreliable, and none is given as a value.", "The remaining notes are on the crystal's structure and ground state.", "Without a U, the gap in r²SCAN of a compound with moments on an open d shell can be several times too narrow."], "on_the_method": {"known_error": "None applies, since it gives no value."}}, "run_times": {"this_property": ["The learned potential PET-OMat, first guess at the structure, which DFT may not use (46 atoms): 12 s on 4 vCPUs (AMD EPYC).", "The learned potential PET-OMat, screening and relaxations of candidate slabs, 4 runs: from 82 s (at most 96 atoms, 1 face) to 6.8 min (at most 200 atoms, 7 faces) on 16 vCPUs, summing to 15 min.", "r²SCAN single point, 9 runs (spin-polarised): from 4.2 min (46 atoms, 252 k-points) to 76 min (230 atoms, 18 k-points, cell with vacuum) on 32 vCPUs, summing to 4.4 h.", "r²SCAN single point, 10 runs (spin-polarised): from 26 s (46 atoms, 3×3×3 k-mesh) to 6.0 min (138 atoms, 9 k-points, cell with vacuum) on 16 vCPUs (AMD EPYC), summing to 25 min.", "r²SCAN relaxation in a fixed cell, 7 runs (spin-polarised, cell with vacuum): from 5.1 min (138 atoms, 6 k-points, 6 steps) to 58 min (230 atoms, 8 k-points, 6 steps) on 32 vCPUs, summing to 2.5 h.", "r²SCAN relaxation in a fixed cell (92 atoms, 6 k-points, spin-polarised, cell with vacuum, 5 steps): 2.2 min on 16 vCPUs (AMD EPYC).", "r²SCAN single point with band energies, 2 runs (230 atoms, 18 k-points, bands at 10 k-points, spin-polarised, cell with vacuum): 46 to 74 min each on 32 vCPUs (Intel Xeon).", "r²SCAN single point with band energies, 3 runs (spin-polarised): from 13 s (46 atoms, 9 k-points, bands at 1 k-point) to 12 min (138 atoms, 9 k-points, bands at 14 k-points, cell with vacuum) on 16 vCPUs (AMD EPYC), summing to 13 min.", "HSE06 single point with band energies (46 atoms, 9 k-points, bands at 2 k-points, spin-polarised): 2.5 min on 32 vCPUs (AMD EPYC).", "HSE06 single point, out of memory, 2 runs (138 atoms, 2 k-points, spin-polarised, cell with vacuum): 20 to 22 s each on 16 vCPUs (AMD EPYC).", "HSE06 single point, 2 runs (4 k-points, spin-polarised, cell with vacuum): 16 min (46 atoms) and 16 min (92 atoms) on 16 vCPUs (AMD EPYC).", "r²SCAN single point, 6 runs (spin-polarised, cell with vacuum): from 87 s (46 atoms, 4 k-points) to 76 min (92 atoms, 36 k-points) on 16 vCPUs, summing to 2.9 h.", "r²SCAN single point (92 atoms, 36 k-points, spin-polarised, cell with vacuum): 18 min on 32 vCPUs (AMD EPYC).", "r²SCAN relaxation in a fixed cell, 4 runs (spin-polarised, cell with vacuum): from 9.5 min (46 atoms, 16 k-points, 4 steps) to 80 min (92 atoms, 16 k-points, 8 steps) on 16 vCPUs (AMD EPYC), summing to 1.9 h.", "r²SCAN single point with band energies (92 atoms, 36 k-points, bands at 6 k-points, spin-polarised, cell with vacuum): 28 min on 32 vCPUs (AMD EPYC).", "Together these used 413 vCPU-hours.", "These runs were for 5 cuts of its faces together."]}}